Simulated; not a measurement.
{"formula": "Ca2NiPt4Ge3", "space_group": "P-4m2", "property": "Bader charges", "method": {"name": "r²SCAN, with Bader's analysis of the density", "program": "our DFT code", "known_error": "In our tests on over 100 crystals, our DFT code's and VASP's mean charges of an element differed by 0.01 e in the median, and by about 0.3 e at most, in perchlorates, where our DFT code's match a calculation with all the electrons."}, "notes": ["Sites are numbered by element in the order of the structure's list, and are given only where an element's atoms differ by 0.05 e or more.", "A Bader charge is not an oxidation state: in a salt it's usually smaller, and in an alloy it also counts how the atoms share the space.", "Our own script averages the atoms' charges, and gives any maximum of the density on a bond between two like atoms of a non-metal or metalloid to those atoms.", "Electrons between the atoms, as in an electride, count as an atom's unless the density has a maximum there.", "The values leave out spin–orbit coupling."], "values": {"mean_charges_e": {"Ca": 1.45, "Ni": 0.13, "Pt": -1.01, "Ge": 0.34}, "charges_of_unlike_sites_e": {"Pt1": -0.76, "Pt2": -0.76, "Pt3": -1.25}, "mean_basin_volumes_Å3": {"Ca": 13.1, "Ni": 13.3, "Pt": 23.2, "Ge": 15.9}}, "structure": {"cell": {"a": 4.109, "c": 10.663}, "sites": [["Ca", "2g", 0, 0.5, 0.2414], ["Ni", "1a", 0, 0, 0], ["Pt", "1c", 0.5, 0.5, 0.5], ["Pt", "1d", 0, 0, 0.5], ["Pt", "2g", 0, 0.5, 0.865], ["Ge", "1b", 0.5, 0.5, 0], ["Ge", "2g", 0, 0.5, 0.6388]], "relaxed_in": "r²SCAN", "starting_structure": "a calculated one from the Alexandria database"}, "ground_state": {"method": "r²SCAN", "program": "our DFT code", "energy_above_hull_meV_per_atom": 42, "magnetic_order": "none"}, "run_times": {"this_property": ["Our DFT code, r²SCAN single point with Bader charges (10 atoms, 576 k-points): 70 s on 4 vCPUs (AMD EPYC)."]}}